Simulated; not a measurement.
{"formula": "AmAt2·2H2O", "space_group": "C2/c", "property": "refractive index and optical absorption", "method": {"name": "r²SCAN by independent particles, moved to HSE06's gap, without excitons, local fields, phonons or spin–orbit coupling", "program": "dft", "known_error": "In our test on PbTe, whose gap spin–orbit coupling nearly closes, this method falsely made it a solar cell of 28% efficiency."}, "notes": ["Spin–orbit coupling, which is left out, may change the gap and this spectrum.", "The onsets share the error of HSE06's gap. We have no test on such magnets, and in our tests on four magnetic dioxides of actinides HSE06 missed the measured gap by 0.3 eV on average.", "The remaining notes are on the crystal's structure and ground state.", "Nearly all the compounds of Am and At from which the hull is built are copies of like elements' compounds, so a missing competing phase is likelier than usual.", "Spin–orbit coupling, left out unless a result names it, is strong in At. In our r²SCAN tests it raised four astatides' formation energies by 0.2 eV per At atom, lowered KAtF₄'s by as much, and narrowed the astatides' gaps by up to 0.9 eV.", "A partly filled 5f shell has several states in r²SCAN, and a calculation can end in one that is up to 0.1 eV per atom above the lowest, with another gap and another ranking of the magnetic orders. In our tests against measurement, r²SCAN bound trivalent americium too weakly, by about 0.8 eV for each Am atom, and tetravalent by 0.4. So it can make americium divalent where it really isn't.", "The ground state's moments on americium are the spins alone, without the orbital moments that spin–orbit coupling brings. In trivalent americium, the usual kind, the orbital moment cancels the spin, so americium may really have no moment.", "r²SCAN puts the filled 5f levels of americium too high and the empty ones too low, so the real gap may be much wider than r²SCAN's.", "The ground state's two gaps alone don't show whether spin–orbit coupling has inverted the bands.", "With spin–orbit coupling a gap in r²SCAN is usually too narrow, unless the bands are inverted, so it needn't be nearer the real one than the gap without.", "r²SCAN can choose the wrong magnetic order, or give one to a crystal that really has none."], "caution": "Some of these results are doubtful; see the notes after them.", "values": {"refractive_index_at_long_wavelengths": 2.09, "electronic_permittivity": 4.38, "refractive_index_at_589_nm": 2.19, "refractive_index_at_589_nm_by_polarisation": {"at 8° from c": 2.15, "along b": 2.2, "nearly perpendicular to the bc plane": 2.23}, "birefringence_at_long_wavelengths": 0.071, "birefringence_at_589_nm": 0.084, "abbe_number": null, "onset_of_direct_absorption_at_1_per_μm_eV": 2.96, "onset_above_band_gap_eV": 1.15, "onset_of_direct_absorption_at_10_per_μm_eV": 3.38, "direct_absorption_at_589_nm_per_μm": 0.14, "efficiency_of_an_ideal_solar_cell_0.5_μm_thick_by_direct_absorption_percent": 6.8}, "structure": {"cell": {"a": 10.919, "b": 7.59, "c": 8.416, "beta": 109.83}, "sites": [["Am", "4e", 0, 0.0942, 0.25], ["O", "8f", 0.0117, 0.1994, 0.9451], ["H", "8f", 0.062, 0.276, 0.613], ["H", "8f", 0.0878, 0.2733, 0.9573], ["At", "8f", 0.2057, 0.4692, 0.3357]], "relaxed_in": "r²SCAN", "starting_structure": "a guess, made by putting other elements into another crystal's structure, with its cell estimated from like compounds, by learned potentials and a fit to DFT's volumes"}, "ground_state": {"method": "r²SCAN", "program": "dft", "energy_above_hull_meV_per_atom": 26, "magnetic_order": "ferromagnetic", "kind_of_order_is_decided_in_this_method": false}, "notes_on_the_results": {"notes": ["Spin–orbit coupling takes much of r²SCAN's gap, so this spectrum, which lacks it, may be far from the real one.", "Every transition is moved up by 1.15 eV, which makes the least direct gap 1.81 eV, as in HSE06. That is also its band gap.", "The transition across r²SCAN's least direct gap, at Γ, is weak: its Kane energy 2|p|²/m is 0.04 eV, as a mean over polarisations. The first transition at that point whose mean Kane energy is 1 eV or more lies 1.85 eV higher.", "Direct absorption that is under 1 per μm, but can still matter in a thick piece, begins at the least direct gap of 1.81 eV.", "The polarisations' onsets lie close together: their spread, from where one reaches 1 per μm to where all do, is 0.06 eV.", "Up to 9 eV, the mean ε₂, smoothed by 0.1 eV, has peaks of 1.8 at 3.7 eV and 7.4 at 6.8 eV.", "Light of 589 nm lies above the direct gap, so the index there is the real part of a complex one, which we haven't tested and which can change fast with the wavelength. The mean index rises by 0.0840 from 656 to 486 nm, for an Abbe number of 14.2, which doesn't count, since the crystal absorbs at or near those wavelengths.", "Sunlight (AM1.5G) offers 19.5 mA/cm² above the band gap of 1.81 eV, of which a film 500 nm thick on a mirror, with no reflection at its front, absorbs 5.0. With only the radiative loss of a perfect absorber with that gap, a film's efficiency would be 6.8%. That is as uncertain as the absorption near the edge.", "The shift exceeds the gap that it corrects, so the strength of the absorption near the edge is uncertain. Where that absorption is strong, the index is uncertain too, even at long wavelengths. In a magnet one shift for all transitions is crude, and those within an ion's own shell, which colour many such crystals, are missing. With Am and At, spin–orbit coupling could lower the edge by anything from almost nothing to about 1.2 eV, and no value from this spectrum is corrected for that. If p, d or f levels of Am and At form a band edge, spin–orbit coupling mixes them, which can brighten a weak or forbidden transition, though not one that parity forbids. r²SCAN misplaces the f levels of Am, so the transitions from or to them are unreliable.", "The remaining notes are on the crystal's structure and ground state.", "The magnetic order is undecided, since the lowest states are too close to rank with confidence.", "The gap depends on the order: in r²SCAN and on the same k-points, another state, with opposed spins and no net moment, has a gap that is 0.21 eV wider."]}, "run_times": {"this_property": ["HSE06 single point with band energies (18 atoms, 30 k-points, bands at 4 k-points, spin-polarised): 4.0 min on 16 vCPUs (AMD EPYC).", "PBEsol+U single point (18 atoms, 9 k-points, spin-polarised): 6 s on 4 vCPUs (AMD EPYC).", "HSE06 single point (18 atoms, 30 k-points, spin-polarised): 2.1 min on 16 vCPUs (AMD EPYC).", "r²SCAN single point with independent-particle optics, 2 runs (18 atoms, 144 k-points, spin-polarised): 39 s (1 k-point for the optics, 49 empty bands) and 13 min (89 empty bands, k·p interpolation between the k-points) on 16 vCPUs (AMD EPYC).", "Together these used 5.3 vCPU-hours."]}}